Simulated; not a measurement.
{"series": "The coherent twin boundary on (1 1 1) in zinc-blende ZnSe, by biaxial strain", "what_changes": "the biaxial strain", "about": "These values are gathered from the members' own records, and the series may have further members that aren't given here. A pair of members is compared in the methods that have both. The methods disagree on it if two put it in opposite orders, each by more than any stated margin, and it's otherwise too close to tell if one is within that margin. Signs are counted likewise. A percentage is null where the mean size is within the margin. Agreement between methods doesn't show that they're right.", "quantities": [{"quantity": "the fault's energy, in mJ/m²", "methods_and_checks": [{"for": ["−2% of biaxial strain", "+2% of biaxial strain"], "about": "r²SCAN relaxed a member in the DFT code, with plane waves and PAW, and any other functional is a single point on that structure, scaled to its own volume but for HSE06 and TASK. The strain lies in the fault's plane, and the crystal is free along the normal. Against measured intrinsic, I2 and single Shockley faults in 20 semiconductors, the median error was 10% (6 mJ/m²) in r²SCAN, 11% in HSE06, 18% in PBEsol and 29% in LDA. r²SCAN missed by a factor of 1.7 to 4.6 in ZnO, where it was low, and in GaN, InN, BeO, ZnS and ZnSe, where it was high. Other stackings' energies weren't checked. The effect of strain or of carriers hasn't been checked against measurements."}, {"for": ["none"], "about": "r²SCAN relaxed a member in the DFT code, with plane waves and PAW, and any other functional is a single point on that structure, scaled to its own volume but for HSE06 and TASK. Against measured intrinsic, I2 and single Shockley faults in 20 semiconductors, the median error was 10% (6 mJ/m²) in r²SCAN, 11% in HSE06, 18% in PBEsol and 29% in LDA. r²SCAN missed by a factor of 1.7 to 4.6 in ZnO, where it was low, and in GaN, InN, BeO, ZnS and ZnSe, where it was high. Other stackings' energies weren't checked."}], "members": [{"member": "−2% of biaxial strain", "r2SCAN": 6.3, "HSE06": 4.2, "PBEsol": 6.2, "LDA": 6.8}, {"member": "none", "r2SCAN": 9.2, "HSE06": 6.4, "PBEsol": 9.5, "LDA": 11.0}, {"member": "+2% of biaxial strain", "r2SCAN": 11.8, "HSE06": 8.1, "PBEsol": 12.2, "LDA": 14.6}], "agreement": {"margin": 2.0, "all methods": {"on_each_member's_sign": {"agree": 3, "disagree": 0}, "on_each_pair's_order": {"agree": 2, "disagree": 0, "too_close_to_tell": 1}}, "HSE06 against r2SCAN": {"on_each_member's_sign": {"agree": 3, "disagree": 0}, "on_each_pair's_order": {"agree": 2, "disagree": 0, "too_close_to_tell": 1}, "mean_difference": -2.87, "mean_absolute_difference_as_percent_of_the_mean_size": 31.5, "mean_absolute_difference_in_changes_between_members_as_percent_of_their_mean_size": 29.1}, "PBEsol against r2SCAN": {"on_each_member's_sign": {"agree": 3, "disagree": 0}, "on_each_pair's_order": {"agree": 3, "disagree": 0}, "mean_difference": 0.2, "mean_absolute_difference_as_percent_of_the_mean_size": 2.9, "mean_absolute_difference_in_changes_between_members_as_percent_of_their_mean_size": 9.1}, "LDA against r2SCAN": {"on_each_member's_sign": {"agree": 3, "disagree": 0}, "on_each_pair's_order": {"agree": 3, "disagree": 0}, "mean_difference": 1.7, "mean_absolute_difference_as_percent_of_the_mean_size": 18.7, "mean_absolute_difference_in_changes_between_members_as_percent_of_their_mean_size": 41.8}}}, {"quantity": "the narrowing of the gap in the repeated cell, in eV", "methods_and_checks": [{"for": ["−2% of biaxial strain", "+2% of biaxial strain"], "about": "Repeating the fault confines an edge that it doesn't bind, which lessens a narrowing or makes it negative. A lone fault has no such part. r²SCAN relaxed a member in the DFT code, with plane waves and PAW, and any other functional is a single point on that structure, scaled to its own volume but for HSE06 and TASK. Against 12 measured falls of an exciton's energy at stacking faults, HSE06's narrowing had a median error of 23% (0.03 eV). It was within 15% for six of seven faults in 4H-SiC and 78% too large for the (4,1) fault, and 31 to 52% too small in GaN, ZnO and GaAs. Other boundaries' levels weren't checked. Cells half as long again moved five narrowings by 0.02 eV (14%) on average, and more than doubled 3C-SiC's, which is polar. The effect of strain or of carriers hasn't been checked against measurements."}, {"for": ["none"], "about": "Repeating the fault confines an edge that it doesn't bind, which lessens a narrowing or makes it negative. A lone fault has no such part. r²SCAN relaxed a member in the DFT code, with plane waves and PAW, and any other functional is a single point on that structure, scaled to its own volume but for HSE06 and TASK. Against 12 measured falls of an exciton's energy at stacking faults, HSE06's narrowing had a median error of 23% (0.03 eV). It was within 15% for six of seven faults in 4H-SiC and 78% too large for the (4,1) fault, and 31 to 52% too small in GaN, ZnO and GaAs. Other boundaries' levels weren't checked. Cells half as long again moved five narrowings by 0.02 eV (14%) on average, and more than doubled 3C-SiC's, which is polar."}], "members": [{"member": "−2% of biaxial strain", "HSE06": -0.001, "r2SCAN": -0.002, "TASK": -0.003}, {"member": "none", "HSE06": -0.003, "r2SCAN": -0.003, "TASK": -0.005}, {"member": "+2% of biaxial strain", "HSE06": -0.012, "r2SCAN": -0.013, "TASK": -0.014}], "agreement": {"margin": 0.01, "all methods": {"on_each_member's_sign": {"agree": 1, "disagree": 0, "too_close_to_tell": 2}, "on_each_pair's_order": {"agree": 1, "disagree": 0, "too_close_to_tell": 2}}, "r2SCAN against HSE06": {"on_each_member's_sign": {"agree": 1, "disagree": 0, "too_close_to_tell": 2}, "on_each_pair's_order": {"agree": 1, "disagree": 0, "too_close_to_tell": 2}, "mean_difference": -0.000667, "mean_absolute_difference_as_percent_of_the_mean_size": null, "mean_absolute_difference_in_changes_between_members_as_percent_of_their_mean_size": null}, "TASK against HSE06": {"on_each_member's_sign": {"agree": 1, "disagree": 0, "too_close_to_tell": 2}, "on_each_pair's_order": {"agree": 1, "disagree": 0, "too_close_to_tell": 2}, "mean_difference": -0.002, "mean_absolute_difference_as_percent_of_the_mean_size": null, "mean_absolute_difference_in_changes_between_members_as_percent_of_their_mean_size": null}}}]}